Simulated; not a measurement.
{"material": "amorphous Ga₀.₈Hf₀.₂O₁.₆ on GaN", "family": "amorphous insulators on GaN and silicon carbide", "design": {"channel": "GaN", "host": "Ga", "guest": "Hf", "share": 0.2, "nitrogen": 0}, "what": "one cell of amorphous Ga₀.₈Hf₀.₂O₁.₆", "formula": "Ga36Hf9O72", "method": "Quenched from the melt with the learned potential PET-MAD, which also gave the vibrations, and relaxed with its cell in r²SCAN (our DFT code). The gap with vibrations is from one snapshot, so its difference from the gap at rest is noisy. A gap is at Γ. It passes over one filled level for every 20 anions, and up to as many empty ones that are spread over fewer than ten atoms. The optical permittivity is from r²SCAN in VASP.", "check_against_measurements": {"summary": "Barriers for holes were compared with 18 photoemission values from three groups, mostly of simple oxides on GaN. A change of insulator within one group's values was 0.63 eV off, against 1.03 eV for predicting no change, but among the metal oxides alone it was hardly better than predicting no change. Barriers for electrons failed the same check (1.6 eV off, no better than no change), and oxynitrides, the interface's own dipole and the other properties are unchecked.", "properties": {"barrier for holes": {"bar": "missed, with an error in a change of 0.63 eV, where 0.5 was allowed and predicting no change gives 1.03", "least_change_taken_as_resolved": "0.65 eV"}}, "failed": {"barrier for electrons": "an error in a change of 1.63 eV, against a bar of 0.50 and 1.60 for predicting no change"}}, "known_limit": "Against 12 measured cases on GaN and SiC, ten of this method's conduction edges were within about 0.8 eV, as often high as low. MgO's was about 3 eV too low, and that of an oxide of Al and Ti 1.5 eV too high. So a change in the barrier for electrons between insulators was no better than predicting none.", "caveats": ["By our own rule, a cell is partly crystallised if its cations' strongest Bragg peak is over half a perfect crystal's. Glassy ones have 0.15 to 0.4 of it, and some lie between.", "The hybrid's gaps of these glasses can miss those of real films by about 2 eV either way. Silica's is 9.9 eV against a measured 8.9 (Afanas'ev and Stesmans, 2000), and MgO's barriers on GaN are 2.3 eV for holes and 0.1 for electrons, against a measured 1.2 and 2.8 (Supardan and colleagues, 2019)."], "quench_ps": 15.0, "partly_crystallised": false, "density_g_cm3": 5.564, "optical_permittivity_zz": 3.294, "gap_ev": {"r2scan": 3.162, "hse06": 4.311, "dielectric_dependent_pbe0": 5.59, "dielectric_dependent_pbe0_with_vibrations": 5.409}, "cations": {"Ga": {"anions_around": 4.472, "median_bond_angstrom": 1.885}, "Hf": {"anions_around": 6.111, "median_bond_angstrom": 2.114}}, "largest_force_left_ev_angstrom": 0.041, "structure_from_learned_potential": {"lattice_angstrom": [[11.63, 0.0, 0.0], [0.0, 11.63, 0.0], [0.0, 0.0, 11.63]], "sites_fractional": [["O", 0.5441, 0.5109, 0.4862], ["O", 0.0425, 0.816, 0.1062], ["O", 0.9153, 0.8617, 0.7017], ["O", 0.0841, 0.5688, 0.9695], ["Ga", 0.0056, 0.7081, 0.9957], ["Ga", 0.3454, 0.3118, 0.9665], ["Ga", 0.3302, 0.6161, 0.2028], ["Ga", 0.4484, 0.6223, 0.5682], ["O", 0.5612, 0.3011, 0.3398], ["O", 0.0912, 0.7718, 0.524], ["O", 0.8221, 0.2429, 0.9417], ["Ga", 0.5541, 0.8032, 0.7756], ["Hf", 0.4453, 0.8783, 0.3589], ["O", 0.6736, 0.651, 0.3001], ["Ga", 0.8133, 0.8484, 0.82], ["Ga", 0.0423, 0.0941, 0.3538], ["Ga", 0.437, 0.5583, 0.8557], ["O", 0.8831, 0.6386, 0.0986], ["O", 0.1188, 0.7316, 0.317], ["Ga", 0.5283, 0.8279, 0.0337], ["O", 0.7301, 0.1134, 0.3477], ["Ga", 0.1398, 0.2613, 0.7964], ["O", 0.078, 0.6325, 0.6994], ["Ga", 0.241, 0.4317, 0.3494], ["O", 0.9311, 0.4559, 0.2868], ["O", 0.4865, 0.5861, 0.1759], ["Ga", 0.6475, 0.0754, 0.7094], ["Hf", 0.8128, 0.574, 0.2344], ["O", 0.2172, 0.3349, 0.0579], ["O", 0.9399, 0.1197, 0.4712], ["O", 0.2837, 0.6124, 0.8535], ["O", 0.2583, 0.8516, 0.7477], ["O", 0.3109, 0.9552, 0.26], ["Ga", 0.1553, 0.5596, 0.5798], ["O", 0.9155, 0.6678, 0.3505], ["O", 0.7825, 0.0703, 0.6173], ["O", 0.2699, 0.9119, 0.0314], ["O", 0.4564, 0.7447, 0.6691], ["O", 0.748, 0.3231, 0.5059], ["Ga", 0.1797, 0.09, 0.5853], ["Ga", 0.7382, 0.3537, 0.0312], ["Ga", 0.3771, 0.8961, 0.647], ["O", 0.0317, 0.1992, 0.232], ["Hf", 0.7463, 0.6255, 0.964], ["O", 0.8011, 0.8789, 0.2304], ["O", 0.3616, 0.5262, 0.3338], ["O", 0.0692, 0.1954, 0.9244], ["O", 0.2741, 0.2883, 0.3273], ["Ga", 0.0469, 0.5776, 0.3226], ["O", 0.3204, 0.7515, 0.2959], ["Ga", 0.9355, 0.9221, 0.1566], ["Ga", 0.1148, 0.2027, 0.0768], ["Hf", 0.2039, 0.8402, 0.1847], ["O", 0.6214, 0.8897, 0.3645], ["O", 0.1195, 0.4947, 0.4395], ["O", 0.3274, 0.8709, 0.4958], ["O", 0.4631, 0.1237, 0.1937], ["O", 0.1323, 0.2197, 0.6502], ["Ga", 0.2365, 0.7501, 0.4421], ["Ga", 0.4363, 0.1361, 0.5591], ["O", 0.5835, 0.5616, 0.9259], ["Ga", 0.9895, 0.8065, 0.3972], ["O", 0.0519, 0.3971, 0.8226], ["Ga", 0.9185, 0.989, 0.5903], ["O", 0.1008, 0.7813, 0.8779], ["O", 0.2078, 0.4534, 0.6799], ["O", 0.1636, 0.5171, 0.2183], ["O", 0.4889, 0.9734, 0.9896], ["Ga", 0.5544, 0.1153, 0.9523], ["O", 0.691, 0.7442, 0.8131], ["O", 0.6706, 0.1065, 0.0656], ["O", 0.4335, 0.0617, 0.4184], ["Ga", 0.3461, 0.3795, 0.6837], ["Ga", 0.9275, 0.3148, 0.2155], ["O", 0.8775, 0.7328, 0.9074], ["O", 0.5876, 0.1687, 0.5807], ["Ga", 0.7605, 0.9583, 0.3666], ["O", 0.4054, 0.4549, 0.9809], ["O", 0.7026, 0.5104, 0.1108], ["O", 0.408, 0.2984, 0.5639], ["O", 0.6704, 0.759, 0.0604], ["O", 0.872, 0.8959, 0.4635], ["Ga", 0.1234, 0.4605, 0.0754], ["Ga", 0.1412, 0.5353, 0.8148], ["Hf", 0.271, 0.78, 0.913], ["Ga", 0.5411, 0.4823, 0.0685], ["Ga", 0.805, 0.0874, 0.9759], ["Ga", 0.3604, 0.044, 0.0708], ["O", 0.9964, 0.3608, 0.076], ["O", 0.2882, 0.6331, 0.5366], ["O", 0.262, 0.7016, 0.086], ["Hf", 0.3188, 0.1304, 0.3032], ["Ga", 0.6591, 0.7946, 0.2257], ["O", 0.5051, 0.833, 0.1901], ["O", 0.7785, 0.2925, 0.1811], ["Ga", 0.7891, 0.1758, 0.4905], ["O", 0.0752, 0.9794, 0.6286], ["O", 0.2965, 0.304, 0.8155], ["O", 0.6042, 0.1733, 0.8208], ["O", 0.4034, 0.1691, 0.9766], ["O", 0.2281, 0.1137, 0.1421], ["Ga", 0.5235, 0.5912, 0.3424], ["Hf", 0.6212, 0.1987, 0.215], ["O", 0.7579, 0.9908, 0.8554], ["O", 0.1839, 0.0926, 0.424], ["O", 0.5368, 0.9474, 0.7067], ["Hf", 0.5805, 0.3402, 0.4985], ["O", 0.8189, 0.4604, 0.9314], ["O", 0.9254, 0.0403, 0.0612], ["Ga", 0.9412, 0.3463, 0.9206], ["Hf", 0.0859, 0.8135, 0.7017], ["O", 0.3295, 0.056, 0.6413], ["O", 0.4492, 0.5034, 0.7042], ["O", 0.4558, 0.7621, 0.9048], ["O", 0.0327, 0.9438, 0.2903], ["O", 0.5847, 0.3236, 0.0751], ["O", 0.4855, 0.7168, 0.4326]]}, "structure_after_r2scan": {"lattice_angstrom": [[11.716, 0.111, -0.008], [0.111, 11.688, 0.1], [-0.008, 0.1, 11.484]], "sites_fractional": [["O", 0.5444, 0.5097, 0.4878], ["O", 0.0413, 0.8142, 0.1054], ["O", 0.9161, 0.8628, 0.7013], ["O", 0.085, 0.5694, 0.9699], ["Ga", 0.0046, 0.7075, 0.9958], ["Ga", 0.3454, 0.3109, 0.9689], ["Ga", 0.3309, 0.6205, 0.2059], ["Ga", 0.4479, 0.6209, 0.569], ["O", 0.5652, 0.308, 0.3398], ["O", 0.0924, 0.7747, 0.5233], ["O", 0.8216, 0.2443, 0.939], ["Ga", 0.5528, 0.8017, 0.7755], ["Hf", 0.4474, 0.8787, 0.3583], ["O", 0.6758, 0.6493, 0.3033], ["Ga", 0.8122, 0.8479, 0.818], ["Ga", 0.0435, 0.0909, 0.3517], ["Ga", 0.4357, 0.5536, 0.8547], ["O", 0.8837, 0.6365, 0.0983], ["O", 0.1199, 0.7287, 0.3155], ["Ga", 0.5289, 0.8259, 0.0362], ["O", 0.7285, 0.1126, 0.3479], ["Ga", 0.1406, 0.2652, 0.7936], ["O", 0.0794, 0.6351, 0.7008], ["Ga", 0.2418, 0.4332, 0.3508], ["O", 0.9332, 0.454, 0.289], ["O", 0.4857, 0.5856, 0.1775], ["Ga", 0.6479, 0.0708, 0.7114], ["Hf", 0.8137, 0.5716, 0.2356], ["O", 0.2154, 0.3346, 0.0562], ["O", 0.94, 0.1187, 0.4686], ["O", 0.2849, 0.6122, 0.8546], ["O", 0.2569, 0.8497, 0.7449], ["O", 0.3226, 0.959, 0.2452], ["Ga", 0.1557, 0.5627, 0.5806], ["O", 0.9165, 0.6677, 0.3483], ["O", 0.7817, 0.0668, 0.6153], ["O", 0.2621, 0.9143, 0.026], ["O", 0.4566, 0.7427, 0.6698], ["O", 0.7465, 0.3198, 0.5095], ["Ga", 0.1797, 0.0898, 0.5855], ["Ga", 0.7398, 0.3549, 0.0308], ["Ga", 0.3755, 0.8948, 0.6455], ["O", 0.0297, 0.1969, 0.2297], ["Hf", 0.7456, 0.6261, 0.9615], ["O", 0.8023, 0.8793, 0.2299], ["O", 0.359, 0.5288, 0.3373], ["O", 0.0681, 0.1977, 0.9214], ["O", 0.2739, 0.2895, 0.3306], ["Ga", 0.0475, 0.5773, 0.3214], ["O", 0.3189, 0.7575, 0.2956], ["Ga", 0.9346, 0.9214, 0.1536], ["Ga", 0.1132, 0.2052, 0.075], ["Hf", 0.2017, 0.8449, 0.1833], ["O", 0.6232, 0.8896, 0.3658], ["O", 0.1209, 0.4963, 0.4418], ["O", 0.3264, 0.871, 0.4935], ["O", 0.4658, 0.1346, 0.2002], ["O", 0.1355, 0.222, 0.6467], ["Ga", 0.237, 0.7511, 0.4423], ["Ga", 0.436, 0.1348, 0.5616], ["O", 0.5799, 0.5667, 0.9258], ["Ga", 0.9903, 0.8037, 0.3947], ["O", 0.0516, 0.4, 0.8213], ["Ga", 0.9198, 0.9887, 0.5882], ["O", 0.1007, 0.7814, 0.879], ["O", 0.2097, 0.455, 0.6818], ["O", 0.1622, 0.5151, 0.2183], ["O", 0.4888, 0.974, 0.0022], ["Ga", 0.55, 0.1139, 0.9575], ["O", 0.6912, 0.745, 0.8119], ["O", 0.6706, 0.1078, 0.067], ["O", 0.4322, 0.0591, 0.4208], ["Ga", 0.3463, 0.3781, 0.6833], ["Ga", 0.9275, 0.3153, 0.2168], ["O", 0.8772, 0.7304, 0.9052], ["O", 0.5859, 0.1664, 0.5821], ["Ga", 0.76, 0.9579, 0.3666], ["O", 0.4076, 0.4511, 0.982], ["O", 0.7024, 0.5125, 0.1116], ["O", 0.4075, 0.297, 0.5635], ["O", 0.6726, 0.7592, 0.061], ["O", 0.8757, 0.8962, 0.4608], ["Ga", 0.1212, 0.4587, 0.0764], ["Ga", 0.1423, 0.5358, 0.8164], ["Hf", 0.2708, 0.7793, 0.9127], ["Ga", 0.5421, 0.4837, 0.0694], ["Ga", 0.8004, 0.0894, 0.9718], ["Ga", 0.3554, 0.0389, 0.0746], ["O", 0.9962, 0.3604, 0.075], ["O", 0.2885, 0.6341, 0.5395], ["O", 0.2602, 0.7046, 0.0873], ["Hf", 0.3199, 0.1331, 0.3027], ["Ga", 0.6631, 0.7939, 0.2285], ["O", 0.5081, 0.8248, 0.1942], ["O", 0.7801, 0.2943, 0.1826], ["Ga", 0.789, 0.1744, 0.4891], ["O", 0.0754, 0.9815, 0.6294], ["O", 0.2969, 0.3014, 0.8162], ["O", 0.6012, 0.1679, 0.8226], ["O", 0.4007, 0.1672, 0.9814], ["O", 0.226, 0.1162, 0.1433], ["Ga", 0.5263, 0.591, 0.3427], ["Hf", 0.6213, 0.2017, 0.2162], ["O", 0.7552, 0.9902, 0.8522], ["O", 0.1843, 0.0886, 0.4216], ["O", 0.5368, 0.9455, 0.7046], ["Hf", 0.5801, 0.3387, 0.5015], ["O", 0.818, 0.4615, 0.9301], ["O", 0.9225, 0.037, 0.0534], ["Ga", 0.9403, 0.346, 0.9175], ["Hf", 0.086, 0.8146, 0.7026], ["O", 0.3284, 0.0543, 0.6422], ["O", 0.4486, 0.4994, 0.7034], ["O", 0.4535, 0.7703, 0.9063], ["O", 0.0375, 0.9426, 0.2856], ["O", 0.5878, 0.3266, 0.0738], ["O", 0.4854, 0.7154, 0.4321]]}, "run_times": ["r²SCAN and HSE06 on the channel's crystal in our DFT code (4 atoms): 11 s on 16 vCPUs (Intel Xeon).", "melt, quench and vibrations of the glass with PET-MAD, 6 runs (117 atoms): 2,492 to 3,789 s each on 4 vCPUs (AMD EPYC).", "r²SCAN relaxation of the glass in our DFT code, 6 runs (117 atoms): 137 to 521 s each on 16 vCPUs (AMD EPYC, Intel Xeon).", "levels of the glass in our DFT code, once with HSE06 and twice with dielectric-dependent PBE0, 6 runs (117 atoms): 489 to 868 s each on 16 vCPUs (AMD EPYC).", "melt and quench of the insulator on the channel with PET-MAD, 10 runs (294 atoms): 1,114 to 2,622 s each on 16 vCPUs (AMD EPYC).", "r²SCAN relaxation of the stack in our DFT code, 10 runs (384 atoms): 369 to 1,720 s each on 16 vCPUs (AMD EPYC, Intel Xeon)."]}